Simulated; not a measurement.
{"formula": "LiSbS2", "space_group": "C2/c", "property": "Seebeck coefficient against doping and temperature", "of": {"carriers": "holes"}, "method": {"name": "Boltzmann equation at a constant relaxation time, on HSE06's bands with spin–orbit coupling, as our own script fitted them to its levels and r²SCAN's", "program": "The DFT code and BoltzTraP2 26.3.1", "known_error": "In our tests on 16 doped crystals with gaps under 1 eV in r²SCAN, it missed 66 measured coefficients by 20 μV/K in the median, and nine in ten by under 70."}, "notes": ["BoltzTraP2 interpolated the bands from 613 k-points that symmetry leaves distinct, and misses further points near the edges by about 3 meV.", "Each mass is that of one parabolic band with as many holes and the same conductivity or Seebeck coefficient. Those are of the holes alone, and count the undoped crystal's own among them.", "The values without an axis are for grains of all orientations side by side. In so low a symmetry the axes are the conductivity's principal ones, which are found anew at each doping and temperature.", "While one sign of carrier conducts, the coefficient depends on how the relaxation time changes with energy, and not on its length. The second set of values has scattering in proportion to the density of states, which in doped crystals missed measurements by more, nearly always falling short, and sometimes had the wrong sign.", "Doping only moves the Fermi level in the static crystal's bands, which is crude at 10²¹ per cm³. Phonon drag and polarons are left out, and whether the crystal can be so doped or so heated isn't calculated.", "The remaining notes are on the crystal's structure and ground state.", "A real form can lie above another if it is made at high pressure or temperature. DFT can also misrank two forms, as r²SCAN puts rutile above anatase, and hcp Co above bcc."], "caution": "Some of these results are doubtful; see the notes after them.", "values": {"net_doping_per_cm3": [1e+18, 1e+19, 1e+20, 1e+21], "seebeck_coefficient_microvolt_per_K": {"300 K": [342, 159, 48, null], "600 K": [436, 244, 94, null], "900 K": [443, 302, 137, null]}, "seebeck_coefficient_with_scattering_by_density_of_states_microvolt_per_K": {"300 K": [289, 115, 18, null], "600 K": [377, 187, 43, null], "900 K": [420, 235, 69, null]}, "seebeck_coefficient_by_axis_microvolt_per_K": {"best conducting": {"300 K": [342, 159, 48, null], "600 K": [436, 244, 94, null], "900 K": [438, 302, 137, null]}, "second": {"300 K": [342, 159, 48, null], "600 K": [436, 244, 94, null], "900 K": [434, 302, 137, null]}, "third": {"300 K": [342, 159, 46, null], "600 K": [435, 242, 92, null], "900 K": [485, 300, 136, null]}}, "conductivity_over_relaxation_time_1e18_per_ohm_m_s": {"300 K": [0.1, 0.97, 8.0, null], "600 K": [0.092, 0.9, 7.7, null], "900 K": [0.09, 0.83, 7.3, null]}, "conductivity_over_relaxation_time_by_axis_1e18_per_ohm_m_s": {"best conducting": {"300 K": [0.15, 1.4, 12, null], "600 K": [0.14, 1.3, 12, null], "900 K": [0.13, 1.2, 11, null]}, "second": {"300 K": [0.11, 1.1, 8.8, null], "600 K": [0.1, 0.99, 8.5, null], "900 K": [0.099, 0.91, 8.0, null]}, "third": {"300 K": [0.042, 0.41, 3.3, null], "600 K": [0.039, 0.38, 3.2, null], "900 K": [0.037, 0.34, 3.0, null]}}, "undoped_seebeck_coefficient_microvolt_per_K": {"600 K": -38, "900 K": -77}, "undoped_seebeck_coefficient_with_scattering_by_density_of_states_microvolt_per_K": {"600 K": 652, "900 K": 422}, "undoped_seebeck_coefficient_by_axis_microvolt_per_K": {"best conducting": {"600 K": -100, "900 K": -114}, "second": {"600 K": -110, "900 K": -142}, "third": {"600 K": 695, "900 K": 497}}, "undoped_conductivity_over_relaxation_time_1e18_per_ohm_m_s": {"600 K": 0.00095, "900 K": 0.033}, "undoped_conductivity_over_relaxation_time_by_axis_1e18_per_ohm_m_s": {"best conducting": {"600 K": 0.0015, "900 K": 0.052}, "second": {"600 K": 0.0011, "900 K": 0.04}, "third": {"600 K": 0.00024, "900 K": 0.0079}}, "undoped_carriers_of_each_sign_per_cm3": {"600 K": 5500000000000000.0, "900 K": 2e+17}, "fermi_level_below_the_valence_band_top_eV": {"300 K": [-0.04, 0.04, 0.22, null], "600 K": [-0.13, 0.0, 0.21, null], "900 K": [-0.25, -0.07, 0.18, null]}, "conductivity_mass_in_electron_masses": {"300 K": [0.28, 0.29, 0.35, null], "600 K": [0.31, 0.31, 0.36, null], "900 K": [0.34, 0.34, 0.39, null]}, "seebeck_mass_in_electron_masses": {"300 K": [0.31, 0.31, 0.35, null], "600 K": [0.32, 0.32, 0.36, null], "900 K": [0.34, 0.35, 0.38, null]}, "highest_power_factor_over_relaxation_time_1e10_W_per_m_K2_s": {"300 K": 2.5, "600 K": 7.0, "900 K": 17}, "doping_at_that_power_factor_per_cm3": {"300 K": 1e+19, "600 K": 5e+19, "900 K": 6e+20}, "seebeck_coefficient_at_that_power_factor_microvolt_per_K": {"300 K": 136, "600 K": 130, "900 K": 75}, "with_a_coefficient_of_at_least_100_microvolt_per_K": {"highest_power_factor_over_relaxation_time_1e10_W_per_m_K2_s": {"900 K": 14}, "doping_at_that_power_factor_per_cm3": {"900 K": 2e+20}, "seebeck_coefficient_at_that_power_factor_microvolt_per_K": {"900 K": 101}}, "gap_of_these_bands_eV": 0.92}, "structure": {"cell": {"a": 7.962, "b": 7.979, "c": 6.721, "beta": 126.03}, "sites": [["Li", "4e", 0, 0.1262, 0.25], ["Sb", "4e", 0, 0.6441, 0.25], ["S", "8f", 0.2288, 0.1531, 0.7422]], "relaxed_in": "r²SCAN", "starting_structure": "a calculated one from the Materials Project"}, "ground_state": {"method": "r²SCAN", "program": "dft", "energy_above_hull_meV_per_atom": 15, "magnetic_order": "none"}, "notes_on_the_results": {"notes": ["The bands are r²SCAN's, corrected by a fit to HSE06's own levels at 61 k-points. Near the edges the fit misses a point that is left out of it by about 2 meV, on average.", "The bands have a gap of 0.92 eV, against a gap of 0.59 eV in r²SCAN with spin–orbit coupling.", "Within 0.3 eV of their top, the valence bands have maxima at the zone-boundary point k = (0, 1, 0) (one valley). Here k is in the reciprocal axes of the conventional cell. Valleys with a barrier of under 15 meV between them count as one.", "The undoped crystal's own electrons and holes change the coefficient by 10 μV/K or more up to 10¹⁸ per cm³ at 900 K, and the second set's often at heavier doping and lower temperature too. Those values hang on the gap, and on giving electrons and holes the same relaxation time.", "The undoped values hang on the gap, and the coefficient above all on the assumption that electrons and holes have the same relaxation time. At 600 and 900 K the two sets disagree even in its sign, so the bands alone don't settle it. At 600 K they hold only for a perfect crystal, since a real one's defects can outnumber so few carriers. At 300 K the gap is too wide for the sums to give them.", "A null Seebeck coefficient at one doping is where the Fermi level would lie over 0.5 eV beyond the gap, which wasn't calculated.", "The highest power factor is sought among the dopings of 10¹⁷ to 10²¹ per cm³ that give the coefficient the carriers' own sign, and leave the Fermi level within 0.5 eV of the gap. At 900 K it is still rising at one of those limits. At 900 K its coefficient is under 100 μV/K in size, so the carriers' own conduction of heat would leave a poor thermoelectric.", "The remaining notes are on the crystal's structure and ground state.", "The crystal lies 15 meV per atom above another structure of this formula, one from our own calculations in space group Pnma.", "Without spin–orbit coupling, a narrow gap in r²SCAN of a compound of Sb, Te, Hg or Tl can be too wide as well as too narrow."]}, "run_times": {"this_property": ["r²SCAN+SOC single point with band energies, 8 runs (8 atoms, 5×5×5 k-mesh): from 5 s (bands at 11 k-points) to 27 s (bands at 133 k-points) on 16 vCPUs (AMD EPYC), summing to 2.2 min.", "Gaussian-process model of a hybrid's correction to the bands, 3 runs: 2 s each on 4 vCPUs (AMD EPYC), summing to 6 s.", "HSE06+SOC single point with band energies, 2 runs (8 atoms, 32 k-points, light settings): 57 s (bands at 20 k-points) and 69 s (bands at 28 k-points) on 16 vCPUs (AMD EPYC).", "BoltzTraP2, band interpolation and Boltzmann transport (8 atoms, 6 bands, 613 irreducible k-points): 33 s on 4 vCPUs (AMD EPYC).", "BoltzTraP2, band interpolation and search for valleys (8 atoms, 6 bands, 613 irreducible k-points): 30 s on 4 vCPUs (AMD EPYC).", "Together these used 74 vCPU-minutes."]}}